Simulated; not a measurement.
{"formula": "Mg2Pd6Cu", "space_group": "P4_2/mnm", "property": "optical response and colour of a metal", "method": {"name": "r²SCAN", "program": "dft", "known_error": "In our tests on 21 metals, its reflectance near 633 nm missed the measured one by 4 percentage points in the median, but by 19 to 28 in copper, TiN and AuAl₂, and in an earlier test by 38 in VN."}, "notes": ["The spectrum is that of independent particles, without local fields or spin–orbit coupling. The free electrons' damping isn't calculated, but taken as 0.1 eV. The transitions between bands are smeared by 0.1 eV, and their lifetimes, which would smooth peaks and dips, are left out.", "A reflectance is a flat surface's at normal incidence, and the colour is that of its mirror reflection in daylight. They and ε are means over polarisations. The film is free-standing and has that mean ε, and the sunlight is AM1.5G. The sphere is far smaller than the wavelength, and a value for a range is a mean over photon energy.", "The lowest plasmon is taken as the first energy at which ε₁ rises through zero with an ε₂ under 2, or under 5 if that zero is sharp. The strongest peak of energy loss can lie far higher."], "structure": {"cell": {"a": 8.057, "c": 4.09}, "sites": [["Mg", "4f", 0.3097, 0.3097, 0], ["Pd", "4g", 0.363, 0.637, 0], ["Pd", "8i", 0.0204, 0.6712, 0], ["Cu", "2a", 0, 0, 0]], "relaxed_in": "r²SCAN", "starting_structure": "a calculated one from the Alexandria database"}, "values": {"unscreened_plasma_energy_of_free_electrons_eV": 4.26, "least_unscreened_plasma_energy_over_polarisations_eV": 2.94, "polarisation_of_plasmon_and_onset": "across c", "lowest_plasmon_eV": 7.09, "interband_onset_eV": null, "reflectance_percent": {"450 nm": 55, "550 nm": 57, "633 nm": 59, "650 nm": 60}, "permittivity_at_633_nm": {"ε1": -6.2, "ε2": 17}, "interband_ε2": {"0.5 eV": 53, "0.75 eV": 66, "1 eV": 43, "1.25 eV": 32, "1.5 eV": 24, "2 eV": 17, "3 eV": 11, "5 eV": 5.8}, "plasmonic_quality_−ε1/ε2_at_633_nm": 0.35, "colour_CIELAB": {"L*": 80, "a*": 1, "b*": 2, "C*": 3}, "sunlight_absorbed_by_an_opaque_piece_percent": 37, "daylight_through_a_10_nm_film_percent": 27, "width_of_hyperbolic_range_eV": 0.0, "absorption_of_a_small_sphere_in_water_um2_per_um3": {"400 to 700 nm": 19, "700 to 1350 nm": 4.9}, "mean_interband_ε2_from_800_to_2500_nm": 44}, "ground_state": {"method": "r²SCAN", "program": "dft", "energy_above_hull_meV_per_atom": 4, "magnetic_order": "none"}, "notes_on_the_results": {"notes": ["The free electrons' plasma energy is 4.26 eV (4.8 across c and 2.9 along c). The plasmon is given for light polarised across c, where the crystal conducts best. With the transitions between bands, the lowest plasmon lies at 7.09 eV, where that polarisation's ε₁ rises through zero and ε₂, with the free electrons' part, is 1.9. By axis, the lowest plasmons are: 7.09 eV across c and none under 8 eV (a zero at 0.33 eV is too damped) along c.", "Up to 8 eV, the mean ε₂ of the transitions between bands has a local peak of 68 at 0.7 eV. For light polarised across c, the ε₂ of the transitions between bands is already over 1 at 0.3 eV, the lowest energy that is looked at, so no onset is given. A clear window, in which it stays under 1 just above the plasmon, is looked for only where the plasmon lies under 5 eV.", "At 633 nm, depending on the polarisation, it reflects 58% across c and 63% along c, a contrast of 5 points.", "The absorption of a small sphere of it in water has no strong, clear peak between 0.5 and 5 eV, but rises to 86 μm² per μm³ by 5 eV. The sphere's plasmon needs ε₁ near −3.5 and a small ε₂.", "From 0.33 eV to 0.79 eV, ε₁ is negative for one polarisation and positive for another, and that is the widest of several such stretches. But to count as hyperbolic it has to be larger in size than ε₂ in both, and no such range is 0.05 eV wide. Within that stretch it comes nearest at 0.53 eV, where ε is −50 + 63i across c and 48 + 70i along c."]}, "run_times": {"this_property": ["r²SCAN single point with independent-particle optics (18 atoms, 216 k-points, 290 bands, k·p interpolation between the k-points): 7.8 min on 4 vCPUs (Intel Xeon)."]}}